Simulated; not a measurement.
{"formula": "MgCr2S4", "space_group": "P-3m1", "property": "a calculation that gave no result", "of": {"calculation": "the peeling of one layer"}, "method": {"name": "the peeling of one layer, for the crystal as relaxed in r²SCAN+rVV10", "program": "The DFT code for the ground state"}, "notes": ["The remaining notes are on the crystal's structure and ground state.", "Without a U, the gap in r²SCAN+rVV10 of a compound with moments on an open d shell can be several times too narrow.", "r²SCAN+rVV10 can choose the wrong magnetic order, or give one to a crystal that really has none."], "caution": "Some of these results are doubtful; see the notes after them.", "structure": {"cell": {"a": 3.493, "c": 11.562}, "sites": [["Mg", "1a", 0, 0, 0], ["Cr", "2c", 0, 0, 0.2682], ["S", "2d", "1/3", "2/3", 0.1348], ["S", "2d", "1/3", "2/3", 0.6281]], "relaxed_in": "r²SCAN+rVV10", "starting_structure": "a calculated one from the Materials Project"}, "ground_state": {"method": "r²SCAN+rVV10", "program": "dft", "energy_above_hull_meV_per_atom": 89, "magnetic_order": "ferromagnetic", "kind_of_order_is_decided_in_this_method": false}, "notes_on_the_results": {"notes": ["Those differ slightly, which adds to the error of any difference between the runs, and can by itself fail a check.", "One of the crystal's layers was to be taken out into vacuum, but the free layer's band gap or moments differ so much from the crystal's that its magnetic electrons may have settled in another state, so the two energies aren't compared.", "The remaining notes are on the crystal's structure and ground state.", "The crystal lies 89 meV per atom above another structure of this formula, one from the Materials Project in space group Fd-3m.", "The magnetic order is undecided, since the lowest states are too close to rank with confidence.", "The gap depends on the order: in r²SCAN+rVV10 and on the same k-points, another state, with opposed spins and no net moment, has a gap that is 0.06 eV wider."]}, "run_times": {"this_calculation": ["r²SCAN+rVV10 single point, 2 runs (7 atoms, spin-polarised): 15 s (81 k-points, cell with vacuum) and 19 s (324 k-points) on 4 vCPUs (Intel Xeon).", "r²SCAN+rVV10 single point (7 atoms, 81 k-points, spin-polarised, cell with vacuum): 19 s on 16 vCPUs (Intel Xeon).", "Together these used 7.3 vCPU-minutes."]}}